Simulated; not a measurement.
{"formula": "Ba3LuRu2O9", "space_group": "P6_3/mmc", "property": "refractive index and optical absorption", "method": {"name": "r²SCAN by independent particles, moved to HSE06's gap, without excitons, local fields, phonons or spin–orbit coupling", "program": "dft", "known_error": "We have no test on magnets, and in our tests on 54 other crystals with direct gaps over 1.2 eV, it missed the refractive index measured below the gap by 3% on average."}, "notes": ["r²SCAN puts lutetium's filled 4f level too high, so it may form the valence top here or mix into it, where a real crystal's doesn't.", "The onsets share the error of HSE06's gap. In our one test on a magnet of a 4d or 5d metal HSE06's gap was about 2 eV wider than the measured one, and in 44 magnetic insulators of 3d metals it missed by 0.7 eV on average.", "The remaining notes are on the crystal's structure and ground state.", "r²SCAN can choose the wrong magnetic order, or give one to a crystal that really has none."], "caution": "Some of these results are doubtful; see the notes after them.", "structure": {"cell": {"a": 5.881, "c": 14.334}, "sites": [["Ba", "2b", 0, 0, 0.25], ["Ba", "4f", "1/3", "2/3", 0.0959], ["Lu", "2a", 0, 0, 0], ["Ru", "4f", "1/3", "2/3", 0.6608], ["O", "6h", 0.5111, 0.0222, 0.25], ["O", "12k", 0.1742, 0.3484, 0.587]], "relaxed_in": "r²SCAN", "starting_structure": "a calculated one from the Materials Project"}, "values": {"refractive_index_at_long_wavelengths": 2.47, "electronic_permittivity": 6.12, "refractive_index_at_589_nm": 2.48, "refractive_index_at_589_nm_by_polarisation": {"across c": 2.15, "along c": 3.04}, "birefringence_at_long_wavelengths": 0.363, "birefringence_at_589_nm": 0.891, "abbe_number": null, "onset_of_direct_absorption_at_1_per_μm_eV": 1.66, "onset_above_band_gap_eV": 0.1, "onset_of_direct_absorption_at_10_per_μm_eV": 1.86, "direct_absorption_at_589_nm_per_μm": 3.0, "efficiency_of_an_ideal_solar_cell_0.5_μm_thick_by_direct_absorption_percent": 26.8}, "ground_state": {"method": "r²SCAN", "program": "dft", "energy_above_hull_meV_per_atom": 0, "magnetic_order": "antiferromagnetic"}, "notes_on_the_results": {"notes": ["Every transition is moved up by 0.89 eV, which makes the least direct gap 1.66 eV, as in HSE06. The band gap in HSE06 is 1.56 eV, and without phonons nothing is absorbed between the two.", "The transition across r²SCAN's least direct gap, at L, is weak: its Kane energy 2|p|²/m is 0.03 eV, as a mean over polarisations (0.00 across c and 0.08 along c). No transition at that point up to 3.0 eV higher has a mean Kane energy of 1 eV.", "Some polarisation reaches 1 per μm at 1.66 eV, and at 1.75 eV all of them do, a spread of 0.09 eV. By axis, it is first reached at 1.75 eV across c and 1.66 eV along c.", "Up to 9 eV, the mean ε₂, smoothed, has 6 peaks, of which the lowest in energy and the most prominent are 3.1 at 1.9 eV, 6.2 at 2.4 eV, 3.2 at 4.2 eV and 6.1 at 6.2 eV.", "Light of 589 nm lies above the direct gap, so the index there is the real part of a complex one, which we haven't tested and which can change fast with the wavelength. The mean index doesn't rise from 656 nm to 486, where it is 3.04 and 1.73, so it has no Abbe number.", "Sunlight (AM1.5G) offers 26.9 mA/cm² above the band gap of 1.56 eV, of which a film 500 nm thick on a mirror, with no reflection at its front, absorbs 23.1 by direct transitions. With only the radiative loss of a perfect absorber with that gap, a film's efficiency would be 26.8%. That is as uncertain as the absorption near the edge.", "The shift exceeds the gap that it corrects, so the strength of the absorption near the edge is uncertain. Where that absorption is strong, the index is uncertain too, even at long wavelengths. In a magnet one shift for all transitions is crude, and those within an ion's own shell, which colour many such crystals, are missing.", "The remaining notes are on the crystal's structure and ground state.", "Without a U, the gap in r²SCAN of a compound with moments on an open d shell can be several times too narrow.", "The ground state leaves out spin–orbit coupling, which is strong on Ru, and can change or remove the moments, and with them the order and any gap."]}, "run_times": {"this_property": ["HSE06 single point with band energies (30 atoms, 32 k-points, bands at 2 k-points, spin-polarised): 2.1 min on 32 vCPUs (AMD EPYC).", "r²SCAN single point with independent-particle optics, 2 runs (30 atoms, 147 k-points, spin-polarised): 92 s (1 k-point for the optics, 99 empty bands) and 34 min (151 empty bands) on 16 vCPUs (AMD EPYC).", "Together these used 11 vCPU-hours."]}}